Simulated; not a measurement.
{"formula": "LaNiPoO6", "space_group": "C2", "property": "electric field gradients and quadrupole couplings", "method": {"name": "r²SCAN+U (U = 2.4 eV on Ni)", "program": "our DFT code", "known_error": "In our tests on 74 crystals, none a known magnet or with a U, 83 quadrupole couplings lay typically 10% from the measured ones, but small ones can be far off, and in four salts with nearly degenerate d orbitals Fe's Mössbauer splittings were mostly 1.6 to 3 times too large."}, "notes": ["The gradients are for atoms at rest. Vzz is the tensor's principal value of largest size. A coupling is the size of eQVzz/h, for the isotope's tabulated quadrupole moment Q (Stone, IAEA, INDC(NDS)-0833, 2021). A site's number counts its element's sites in the structure's order.", "Spin–orbit coupling is left out, which can move the gradients at and beside Po. In our tests it moved some heavy elements' by next to nothing, and Bi's in Bi₂Se₃ by over half.", "The gradient at Ni is less sure than the known error says. In our repeats of gradients over 0.3 × 10²¹ V/m² that passed our other checks, our DFT code's and VASP's sizes differed by over a quarter at 17 of 48 sites of Ni and 12 of 44 of Ir, against 4% of all others.", "We haven't compared a gradient at Po with measurement, so the known error doesn't cover it.", "The gradients are those of the magnetic state, whose order, uneven filling of the orbitals or slight distortion can give a site a gradient or an asymmetry that the structure's symmetry forbids. Where it makes a site's atoms differ, the largest is given. An NQR line leaves out the hyperfine field of that order, which would split it.", "The remaining notes are on the crystal's structure and ground state.", "Nearly all the compounds of Po from which the hull is built are copies of like elements' compounds, so a missing competing phase is likelier than usual.", "In our tests on oxides, the gap in r²SCAN with a U missed measured ones by 0.5 eV on average, and was about as often too wide as too narrow.", "r²SCAN+U can choose the wrong magnetic order, or give one to a crystal that really has none."], "caution": "The crystal's structure or ground state is in some doubt; see the notes after the results.", "values": {"sites": {"La": {"Vzz_1e21_V_per_m2": -11.6, "asymmetry": 0.31, "Vzz_axis": "at 46° to its shortest bond (to O)", "isotope": "139La", "quadrupole_coupling_size_MHz": 57.6, "highest_NQR_line_MHz": 12.2}, "Ni": {"Vzz_1e21_V_per_m2": -5.53, "asymmetry": 0.06, "isotope": "61Ni", "quadrupole_coupling_size_MHz": 21.7, "highest_NQR_line_MHz": 10.8}, "Po": {"Vzz_1e21_V_per_m2": 12.4, "asymmetry": 0.3}, "O1": {"Vzz_1e21_V_per_m2": -11.0, "asymmetry": 0.66, "isotope": "17O", "quadrupole_coupling_size_MHz": 6.8, "highest_NQR_line_MHz": 1.9}, "O2": {"Vzz_1e21_V_per_m2": 11.7, "asymmetry": 0.39, "isotope": "17O", "quadrupole_coupling_size_MHz": 7.24, "highest_NQR_line_MHz": 2.11}, "O3": {"Vzz_1e21_V_per_m2": -11.3, "asymmetry": 0.7, "isotope": "17O", "quadrupole_coupling_size_MHz": 6.98, "highest_NQR_line_MHz": 1.94}}}, "structure": {"cell": {"a": 5.344, "b": 8.847, "c": 5.283, "beta": 91.86}, "sites": [["La", "2a", 0, 0, 0], ["Ni", "2b", 0, 0.6746, 0.5], ["Po", "2b", 0, 0.3364, 0.5], ["O", "4c", 0.1326, 0.5193, 0.7067], ["O", "4c", 0.1857, 0.1931, 0.7335], ["O", "4c", 0.1754, 0.8215, 0.7]], "relaxed_in": "r²SCAN+U (U = 2.4 eV on Ni)", "starting_structure": "a guess, made by putting other elements into another crystal's structure, with its cell estimated from like compounds, by learned potentials and a fit to DFT's volumes"}, "ground_state": {"method": "r²SCAN+U", "program": "our DFT code", "energy_above_hull_meV_per_atom": 47, "magnetic_order": "ferromagnetic"}, "notes_on_the_results": {"notes": ["The remaining notes are on the crystal's structure and ground state.", "The electrons with a U may settle in several states, and this is the lowest that a search found in this cell."]}, "run_times": {"this_property": ["Our DFT code, r²SCAN+U single point with electric field gradients (9 atoms, 384 k-points, spin-polarised): 57 s on 16 vCPUs (Intel Xeon)."]}}